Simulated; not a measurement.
{"formula": "K3Mn2Br8", "space_group": "R-3m", "property": "magnetic ground state among collinear orders", "method": {"name": "r²SCAN+U+rVV10 (U = 1.7 eV on Mn)", "program": "dft", "known_error": "On oxides and halides with a U in our tests, it told rightly whether a magnet has a net moment or is an antiferromagnet in 158 of 184, missed measured ordered moments by 0.3 μB on average, and gave an order to 10 of 11 that really have none. Its competing phases and elements may have used any of our builds. Put on one zero, their energies agreed within 0.13 meV per atom in nine of ten, but about one magnetic run in fifty ended in another state."}, "notes": ["The moments are spins alone, and a site's is that within a sphere whose radius is about 0.4 of its atom's shortest bond.", "A label such as Br2 counts that element's sites, in the structure's order.", "The polarisation is averaged over about 0.1 eV."], "caution": "Some of these results are doubtful; see the notes after them.", "structure": {"cell": {"a": 7.358, "c": 27.759}, "sites": [["K", "3a", 0, 0, 0], ["K", "6c", 0, 0, 0.2021], ["Mn", "6c", 0, 0, 0.4024], ["Br", "6c", 0, 0, 0.3145], ["Br", "18h", 0.157, 0.843, 0.1038]], "relaxed_in": "r²SCAN+U+rVV10 (U = 1.7 eV on Mn)", "starting_structure": "a calculated one from the Alexandria database"}, "values": {"magnetic_order": "ferromagnetic", "kind_of_order_is_decided_in_this_method": false, "net_moment_μB_per_formula_unit": 9.0, "magnetisation_T": 0.24, "site_moments_μB": {"Mn": 4.23, "Br2": -0.04}, "spin_polarisation_at_fermi_level_percent": 100, "whole_band_gap_of_the_insulating_spin_eV": 4.63, "list_of_orders": [{"order": "spins opposed in all of the Mn–Mn pairs at 5.42 Å and all at 5.72 Å", "energy_meV_per_magnetic_atom": -0.3}, {"order": "spins opposed in none of the Mn–Mn pairs at 5.42 Å and all at 5.72 Å", "energy_meV_per_magnetic_atom": -0.2}, {"order": "spins opposed in all of the Mn–Mn pairs at 5.42 Å and none at 5.72 Å", "energy_meV_per_magnetic_atom": -0.2}, {"order": "parallel spins", "energy_meV_per_magnetic_atom": 0}]}, "ground_state": {"method": "r²SCAN+U+rVV10", "program": "dft", "energy_above_hull_meV_per_atom": 106}, "notes_on_the_results": {"notes": ["By their coarse meshes of k-points, the list's energies can be several meV off.", "The magnetic order is undecided, since the lowest states are too close to rank with confidence. One of them has opposed spins and no net moment, and the values are for another.", "This is the lowest state found from 11 collinear starts. The list's distances and energies, per Mn, are from rougher runs with fewer k-points, on the structure relaxed from parallel spins. With the full k-points, and relaxed only where that promised a gain, the best other state lies 0.2 meV per Mn higher. The list leaves out further states, from +31 up.", "The Mn ions lie on a symmetry axis and, by a rough count from the net moment, may have their d level partly filled. Uniform strains that split it led to no clearly lower state, but no run started from a Jahn–Teller distortion that alternates from ion to ion. So r²SCAN+U+rVV10 could have missed a gap that needs such a distortion, or an order of the orbitals or charges.", "The electrons with a U may settle in several states, and this is the lowest that a search found in this cell.", "It is a half-metal, with its gap in the minority spin.", "The crystal comes out as a metal with its U, which suits insulators: a U favours moments, and an order of charges or orbitals that would open a gap can be missed."]}}